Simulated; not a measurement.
{"formula": "CaAu7", "space_group": "Fm-3m", "property": "orbital make-up of the electronic states", "method": {"name": "r²SCAN, with Löwdin's projections of the states", "program": "our DFT code", "known_error": "In our tests on 61 crystals, our DFT code and VASP agreed within 0.05 eV on a centre and 1 point on a share nine times in ten, but another choice of orbitals often changes a share by 10 to 60% of itself, and typically moves a centre by 0.1 eV, or by 0.3 for an early metal's d and 0.7 for a metal's p."}, "notes": ["Our DFT code projects the states on free atoms' orbitals, made orthogonal by Löwdin's method, and our own script averages over energy, so counts and shares are approximate.", "A shell's centre is the mean energy of the middle 80% of its filled states, over all its element's atoms, and its marks are the means around their 10% and 90% points. Its count includes its share of the bonds, so a formally empty shell has one too.", "Energies are from the Fermi level, and states are counted down to −12 eV. A shell may have gaps between its marks, so its centre is a mean and needn't be a level. Weight in a distant band can pull a mark far out, and the centre too.", "Densities of states are of both spins, and are converged to about 5%, except beside narrow peaks and in dips. Those at the Fermi level are averaged over about 0.1 eV, so beside a steep edge they take in its tail.", "The empty d shell of Ca is projected on for the shares, and not for the counts.", "The d shell of Ca is wide enough to take in part of the neighbours' states, so its weight at the Fermi level can be too high.", "These states are calculated without spin–orbit coupling, which would split Au 5d."], "caution": "Some of these results are doubtful; see the notes after them.", "structure": {"cell": {"a": 8.383}, "sites": [["Ca", "4a", 0, 0, 0], ["Au", "4b", 0.5, 0.5, 0.5], ["Au", "24d", 0, 0.25, 0.25]], "relaxed_in": "r²SCAN", "starting_structure": "a calculated one from the Alexandria database"}, "values": {"filled_shells": {"Au 5d": {"electrons_per_atom": 9.8, "centre_eV": -4.43, "lower_mark_eV": -6.2, "upper_mark_eV": -2.6}}, "states_at_the_fermi_level_per_eV_per_atom": 0.38, "mean_states_per_eV_per_atom_in_ranges_from_the_fermi_level": {"−1.5 to 0 eV": 0.3, "−0.3 to 0 eV": 0.37, "0 to 0.3 eV": 0.32, "0 to 1.5 eV": 0.28}, "shares_at_the_fermi_level_percent": {"Au 5d": 25, "Ca 3d": 12, "the rest": 63}, "states_at_the_fermi_level_per_eV_per_atom_of_its_element": {"Ca 3d": 0.36, "Au 5d": 0.11}}, "ground_state": {"method": "r²SCAN", "program": "our DFT code", "energy_above_hull_meV_per_atom": 107, "magnetic_order": "none"}, "notes_on_the_results": {"notes": ["Within 1.5 eV of the Fermi level the density of states, per eV and atom and averaged over about 0.1 eV, is highest (0.45) at +1.10 eV. Within 1.5 eV of the Fermi level it is lowest (0.12) at +0.65 eV.", "The rest of the states lies in shells that aren't named, such as most elements' outer s, or in no orbital, as between the atoms. At the Fermi level it is so large that the named shells are a poor description. Most metals' empty p shells aren't projected on, so their neighbours' counts and shares take in part of that weight."]}, "run_times": {"this_property": ["Our DFT code, r²SCAN single point with density of states, 2 runs (8 atoms, 8×8×8 k-mesh, 14×14×14 k-mesh for the density of states): 56 s each on 4 vCPUs (Intel Xeon).", "Of these, the runs added for the analysis of the shells (methods run: r²SCAN) used 3.7 vCPU-minutes.", "Of these, the runs added for the analysis of the Fermi level (methods run: r²SCAN) used 3.7 vCPU-minutes.", "A calculation may also rest on runs that weren't added for it."]}}